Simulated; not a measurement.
{"formula": "Hf5Al3N", "space_group": "P6_3/mcm", "property": "dilute substitutional solute", "of": {"solute": "Nb"}, "method": {"name": "r²SCAN supercell, relaxed in a fixed cell and corrected for its strain", "program": "dft", "known_error": "In pure non-magnetic metals, plain r²SCAN missed 22 measured heats of solution by 0.13 eV on average and up to 0.5, 32 changes of volume by 0.6 Å³ and up to 3.8, with transition metals' the worst, and 18 bindings with a vacancy by 0.07 eV and up to 0.2, and all three heats at saturation were 0.3 to 0.7 eV too high; no compound was checked."}, "notes": ["One atom of Nb took the place of one of Hf or Al or N in a supercell of 54 atoms that repeats every 9.8 Å, and the atoms were relaxed in the fixed cell. Each of four unlike sites was calculated.", "An element's sites are numbered in the order in which the structure lists them.", "The values leave out spin–orbit coupling."], "caution": "Some of these results are doubtful; see the notes after them.", "values": {"replaces": "Hf", "site": ["Hf", "4d", "1/3", "2/3", 0], "heat_of_solution_from_its_element_eV": -0.43, "chemical_potential_of_the_replaced_atom_for_that_heat_from_its_element_eV": -0.28, "heat_of_solution_at_saturation_eV": -0.09, "change_of_volume_Å3_per_solute_atom": -4.4}, "structure": {"cell": {"a": 8.053, "c": 5.651}, "sites": [["Hf", "4d", "1/3", "2/3", 0], ["Hf", "6g", 0.225, 0, 0.25], ["Al", "6g", 0.5962, 0, 0.25], ["N", "2b", 0, 0, 0]], "relaxed_in": "r²SCAN", "starting_structure": "a calculated one from the Materials Project"}, "ground_state": {"method": "r²SCAN", "program": "dft", "energy_above_hull_meV_per_atom": 50, "magnetic_order": "none"}, "notes_on_the_results": {"notes": ["Its heat of solution on Hf1 is −0.43 eV, counted from bcc Nb (space group Im-3m), so dissolving it gives off heat. By these energies the host lies above a mixture of other phases, and so can't grow in equilibrium. The conditions that those would set stand in for its growth, with a chemical potential, counted from the element at 0 K, of −0.28 eV for Hf. The heat would be 0.30 eV on Hf2, 1.12 eV on Al and 2.71 eV on N. At saturation the heat on Hf1 is −0.09 eV, with chemical potentials, counted from the elements at 0 K, of −0.34 eV for Nb and −0.28 eV for Hf, in equilibrium with solid Hf₄Al₃ from the Materials Project and solid Hf₂Nb₂Al₃ (structure by analogy). That heat depends on how stable solid Hf₂Nb₂Al₃ really is, for which only a predicted structure was used. With little or no cost even then, it may dissolve far beyond the dilute limit, or form a compound that isn't listed. The host lies 50 meV per atom above its competing phases of other formulas, and is taken as level with them for the chemical potentials, which is a convention: setting them by the host and some of those phases could move a heat by many times that much.", "With the Nb on Hf1, relaxing moves the nearest atoms: 2 Hf by 0.08 Å inwards; 6 Al by 0.04 Å inwards. The Nb stays on the site, and as nearest neighbours has 2 Hf at 2.75 Å and 6 Al at 2.79 Å. By the cell's stress and the host's bulk modulus, each atom of Nb would shrink the crystal by 4.4 Å³, or 25% of a mean atom's volume. The Nb has next to no moment.", "On Hf2 the Nb would change the volume by −4.3 Å³, and has 2 N at 2.26 to 2.32 Å. On Al it would change the volume by +3.0 Å³, and has 9 Hf at 2.77 to 3.21 Å and 2 Al at 3.00 to 3.15 Å. On N it would change the volume by +20.8 Å³, ends 0.92 Å off the site, and has 3 Hf at 2.40 to 2.64 Å.", "No site between the atoms was calculated. Each cell was relaxed again after the Nb had been pushed 0.3 Å off its place, so that no symmetry could hold it. That lowered the cell's energy by 0.39 eV for the lone Nb on N, and the results above are for that form. A lower form may still have been missed. Zero-point motion and the entropy of vibrations are left out."]}, "run_times": {"this_property": ["Choice of a supercell: 2 s on 16 vCPUs (AMD EPYC).", "r²SCAN single point (18 atoms, 525 k-points): 2.4 min on 16 vCPUs (AMD EPYC).", "r²SCAN single point, 15 runs: from 44 s (54 atoms, 3×3×3 k-mesh, spin-polarised) to 8.5 min (54 atoms, 175 k-points) on 16 vCPUs (AMD EPYC), summing to 49 min.", "r²SCAN relaxation in a fixed cell, 13 runs (54 atoms, 3×3×3 k-mesh): from 31 s (5 steps) to 4.9 min (9 steps) on 16 vCPUs (AMD EPYC), summing to 24 min.", "Together these used 20 vCPU-hours.", "Its runs, timed or not, include those on the perfect crystal, but not any shared ones behind its elements' energies and its competing phases."]}}